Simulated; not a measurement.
{"formula": "Cs2NaMoF6", "space_group": "Fm-3m", "property": "a calculation that gave no result", "of": {"calculation": "magnetocrystalline anisotropy", "settings": {"functional": "r2SCAN", "self-consistent": false}}, "method": {"name": "magnetocrystalline anisotropy, for the crystal as relaxed in r²SCAN+U (U = 2.7 eV on Mo)", "program": "dft"}, "notes": ["The remaining notes are on the crystal's structure and ground state.", "The gap in r²SCAN+U may be too narrow, but a U on Mo or W can also open a gap in a crystal that is really a metal.", "r²SCAN+U can choose the wrong magnetic order, or give one to a crystal that really has none."], "caution": "The crystal's structure or ground state is in some doubt; see the notes after the results.", "structure": {"cell": {"a": 8.847}, "sites": [["Cs", "8c", 0.25, 0.25, 0.25], ["Na", "4a", 0, 0, 0], ["Mo", "4b", 0.5, 0.5, 0.5], ["F", "24e", 0.2652, 0, 0]], "relaxed_in": "r²SCAN+U (U = 2.7 eV on Mo)", "starting_structure": "a calculated one from the Materials Project"}, "ground_state": {"method": "r²SCAN+U", "program": "dft", "energy_above_hull_meV_per_atom": 0, "magnetic_order": "ferromagnetic", "kind_of_order_is_decided_in_this_method": false}, "notes_on_the_results": {"notes": ["It gave no orbital moments. In r²SCAN the spin moments within atomic spheres are Mo 1.73, F 0.04 μB. This calculation leaves out the U, so its moments and gap differ from the ground state's. The net spin moment gives μ₀M = 0.20 T. Without spin–orbit coupling, and on a rough k-mesh, the gap is about 3.0 eV. The crystal and its order are cubic, so to second order in the coupling no direction is favoured. The fourth-order constant that is left isn't calculated. No orbital moments are given, since they come from second variation, which fails for this crystal. The finest k-mesh has 64 points, with a smearing of 0.05 eV.", "The remaining notes are on the crystal's structure and ground state.", "The magnetic order is undecided, since the lowest states are too close to rank with confidence."]}, "run_times": {"this_calculation": ["r²SCAN single point with force-theorem magnetic anisotropy, stopped by an error (10 atoms, 4×4×4 k-mesh, spin-polarised): 7 s on 16 vCPUs (Intel Xeon).", "r²SCAN single point (10 atoms, 4×4×4 k-mesh, spin-polarised): 15 s on 4 vCPUs (Intel Xeon).", "Together these used 2.9 vCPU-minutes."]}}